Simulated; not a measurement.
{"formula": "Ca2YScSe4", "space_group": "P2/m", "property": "electric field gradients and quadrupole couplings", "method": {"name": "r²SCAN", "program": "dft", "known_error": "In our tests on 74 crystals, 83 quadrupole couplings of various elements lay typically 10% from the measured ones, and within 25% four times in five, though small ones can be far off."}, "notes": ["The gradients are for atoms at rest. Vzz is the tensor's principal value of largest size. A coupling is the size of eQVzz/h, for the isotope's tabulated quadrupole moment Q (Stone, IAEA, INDC(NDS)-0833, 2021). A site's number counts its element's sites in the structure's order."], "caution": "Some of these results are doubtful; see the notes after them.", "values": {"sites": {"Ca1": {"Vzz_1e21_V_per_m2": -0.2, "asymmetry": 0.19, "isotope": "43Ca", "quadrupole_coupling_size_MHz": 0.2, "highest_NQR_line_MHz": 0.043}, "Ca2": {"Vzz_1e21_V_per_m2": -0.26, "asymmetry": 0.53, "isotope": "43Ca", "quadrupole_coupling_size_MHz": 0.255, "highest_NQR_line_MHz": 0.053}, "Y": {"Vzz_1e21_V_per_m2": 0.23, "asymmetry": 0.3}, "Sc": {"Vzz_1e21_V_per_m2": -0.28, "asymmetry": 0.02, "Vzz_axis": "at 52° to its shortest bond (to Se)", "isotope": "45Sc", "quadrupole_coupling_size_MHz": 1.5, "highest_NQR_line_MHz": 0.32}, "Se1": {"Vzz_1e21_V_per_m2": 2.42, "asymmetry": 0.03}, "Se2": {"Vzz_1e21_V_per_m2": -2.5, "asymmetry": 0.09}}}, "structure": {"cell": {"a": 7.002, "b": 4.048, "c": 7.122, "beta": 109.18}, "sites": [["Ca", "1a", 0, 0, 0], ["Ca", "1e", 0.5, 0.5, 0], ["Y", "1f", 0, 0.5, 0.5], ["Sc", "1g", 0.5, 0, 0.5], ["Se", "2m", 0.2542, 0, 0.742], ["Se", "2n", 0.261, 0.5, 0.263]], "relaxed_in": "r²SCAN", "starting_structure": "a calculated one from the Alexandria database"}, "ground_state": {"method": "r²SCAN", "program": "dft", "energy_above_hull_meV_per_atom": 40, "magnetic_order": "none"}, "notes_on_the_results": {"notes": ["At Sc, a coarser mesh of k-points changes the gradient by 8%.", "At Ca1, Ca2, Y, Se1 and Se2, a coarser mesh of k-points may change the gradient by up to a quarter, or by 0.04 × 10²¹ V/m² where it is small."]}, "run_times": {"this_property": ["r²SCAN single point with electric field gradients, 2 runs (8 atoms): 17 s (960 k-points) and 31 s (1,920 k-points) on 16 vCPUs (AMD EPYC)."]}}